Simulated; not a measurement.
{"formula": "Ti6PdZn", "space_group": "Pm-3", "property": "plasma frequency and Fermi velocity", "method": {"name": "r²SCAN", "program": "The DFT code and BoltzTraP2 26.3.1", "known_error": "In our tests on 28 metals, its plasma frequencies missed the measured ones by 13% in the median and were mostly too high, most of all in the magnets Fe and FeSn, at 1.7 and 2.6 times the measured."}, "notes": ["BoltzTraP2 interpolated the bands from 980 irreducible k-points. The sums over the Fermi surface are at 300 K, without spin–orbit coupling, averaged over magnetic domains. The plasma frequency is Drude's, unscreened. All electrons are taken to have one mean free path λ, which isn't calculated. Correlations that make electrons heavier are left out.", "These are the figures of the magnetic order that is given, and can change much with that order."], "caution": "The crystal's structure or ground state is in some doubt; see the notes after the results.", "values": {"plasma_frequency_eV": 1.93, "rms_fermi_velocity_1e5_m_per_s": 1.49, "resistivity_times_mean_free_path_1e-16_ohm_m2": 21.4}, "structure": {"cell": {"a": 5.05}, "sites": [["Ti", "6f", 0.2526, 0, 0.5], ["Pd", "1a", 0, 0, 0], ["Zn", "1b", 0.5, 0.5, 0.5]], "relaxed_in": "r²SCAN", "starting_structure": "a calculated one from the Open Quantum Materials Database"}, "ground_state": {"method": "r²SCAN", "program": "dft", "energy_above_hull_meV_per_atom": 10, "magnetic_order": "antiferromagnetic"}, "notes_on_the_results": {"notes": ["On their own k-mesh, these sums have 1.05 states per eV and atom at the Fermi level.", "The remaining notes are on the crystal's structure and ground state.", "DFT often gives a metal weak moments that the real one lacks, so this one's may not be real.", "In its magnetic order, a distortion strains the crystal by up to 0.3% and shifts atoms by up to 0.02 Å, which is averaged out in the structure that is given."]}, "run_times": {"this_property": ["r²SCAN single point with band energies, 8 runs (16 atoms, 7×7×7 k-mesh, spin-polarised): from 31 s (bands at 56 k-points) to 90 s (bands at 320 k-points) on 16 vCPUs (AMD EPYC), summing to 8.4 min.", "BoltzTraP2, band interpolation and Boltzmann transport, 4 runs (16 atoms, 20 bands): from 6 s (56 irreducible k-points) to 10 s (980 irreducible k-points) on 4 vCPUs (AMD EPYC), summing to 31 s.", "Together these used 2.3 vCPU-hours."]}}